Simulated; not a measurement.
{"formula": "BiNiSe", "space_group": "P2_13", "property": "surface energy and work function", "of": {"face": "(1 0 0)", "termination": "BiSe, with Ni at 0.70 Å beneath it as cut"}, "method": {"name": "r²SCAN on a slab", "program": "dft", "known_error": "In our r²SCAN tests, work functions were 0.2 eV too low on average and up to 0.7 (37 faces of 16 crystals), and five elements' mean surface energies within 21% of measurement; compounds' are untested."}, "notes": ["The slab has no spin, so any moment that Ni would take up at the face is left out.", "The surface stress is rough: in our test on one face of a metal, it went from 0.8 to 1.9 N/m with the mesh and the thickness.", "The slab is bare and stoichiometric. A learned potential (PET-OMat) chose its cut and starting positions, from which r²SCAN relaxed it. A reconstruction may have been missed, and no other thickness was tried.", "The values leave out spin–orbit coupling."], "values": {"surface_energy_J_per_m2": 0.5, "work_function_eV": 4.43, "tensile_surface_stress_averaged_over_directions_N_per_m": 1.3, "outer_atoms_move_out_from_slab_middle_A": {"Se": -0.07, "Bi": -0.01}}, "structure": {"cell": {"a": 6.219}, "sites": [["Bi", "4a", 0.1149, 0.1149, 0.1149], ["Ni", "4a", 0.7676, 0.7676, 0.7676], ["Se", "4a", 0.3746, 0.3746, 0.3746]], "relaxed_in": "r²SCAN", "starting_structure": "a calculated one from the Materials Project", "slab": {"atoms": 24, "thickness_A": 12.4, "surface_cell": {"a": 6.22, "b": 6.22, "gamma": 90.0}}}, "ground_state": {"method": "r²SCAN", "program": "dft", "energy_above_hull_meV_per_atom": 15, "magnetic_order": "none"}, "notes_on_the_results": {"notes": ["The cut breaks 5.2 Bi–Ni (2.66 Å) and 5.2 Ni–Se (2.49 Å) bonds per nm², besides 10.3 Bi–Se (3.39 Å) contacts, for the two new faces together."]}, "run_times": {"this_property": ["The learned potential PET-OMat, first guess at the structure, which DFT may not use (12 atoms): 9 s on 4 vCPUs (AMD EPYC).", "The learned potential PET-OMat, screening and relaxations of candidate slabs, 3 runs (at most 112 atoms): from 54 s (1 face) to 3.6 min (7 faces) on 16 vCPUs, summing to 5.8 min.", "r²SCAN relaxation in a fixed cell, 4 runs (cell with vacuum): from 50 s (24 atoms, 36 k-points, 5 steps) to 2.5 min (36 atoms, 30 k-points, 7 steps) on 16 vCPUs, summing to 7.3 min.", "r²SCAN single point, 6 runs: from 25 s (12 atoms, 891 k-points) to 2.4 min (36 atoms, 63 k-points, cell with vacuum) on 16 vCPUs (AMD EPYC), summing to 7.8 min.", "r²SCAN single point (12 atoms, 864 k-points): 84 s on 4 vCPUs (AMD EPYC 9R05).", "Together these used 5.7 vCPU-hours.", "These runs were for 4 cuts of its faces together."]}}